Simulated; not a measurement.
{"formula": "Fe6GaAl", "space_group": "P4/mmm", "property": "optical response and colour of a metal", "method": {"name": "r²SCAN", "program": "dft", "known_error": "In our tests on 21 metals, its reflectance near 633 nm missed the measured one by 4 percentage points in the median, but by 19 to 28 in copper, TiN and AuAl₂, and in an earlier test by 38 in VN."}, "notes": ["The spectrum is that of independent particles, without local fields or spin–orbit coupling. The free electrons' damping isn't calculated, but taken as 0.1 eV. The transitions between bands are smeared by 0.1 eV, and their lifetimes, which would smooth peaks and dips, are left out.", "A reflectance is a flat surface's at normal incidence, and the colour is that of its mirror reflection in daylight. They and ε are means over polarisations. The film is free-standing and has that mean ε, and the sunlight is AM1.5G. The sphere is far smaller than the wavelength, and a value for a range is a mean over photon energy. The dip is the lowest clear local minimum from 390 to 750 nm, and its place is only rough.", "These are the figures of the magnetic order that is given, and can change much with that order. The plasma energy and colour can be far off if the moments are false.", "The lowest plasmon is taken as the first energy at which ε₁ rises through zero with an ε₂ under 2, or under 5 if that zero is sharp. The strongest peak of energy loss can lie far higher. Over 8 eV ε₁ often grazes zero, so the plasmon can be many eV wide, and another zero could have counted. Its energy hasn't been tested against measurement.", "The remaining notes are on the crystal's structure and ground state.", "r²SCAN puts the magnetic metals Cr, Fe and Co too low in energy beside many of their compounds, so one that has been made can seem unstable, most of all where that element is among its competing phases.", "r²SCAN can give a metal moments that are too large, or that the real one lacks, and can choose the wrong order."], "structure": {"cell": {"a": 3.658, "c": 7.22}, "sites": [["Fe", "1a", 0, 0, 0], ["Fe", "1b", 0, 0, 0.5], ["Fe", "4i", 0, 0.5, 0.2502], ["Ga", "1c", 0.5, 0.5, 0], ["Al", "1d", 0.5, 0.5, 0.5]], "relaxed_in": "r²SCAN", "starting_structure": "a guess, made by putting other elements into another crystal's structure, and relaxing or resizing it with learned potentials"}, "values": {"unscreened_plasma_energy_of_free_electrons_eV": 3.74, "least_unscreened_plasma_energy_over_polarisations_eV": 3.61, "polarisation_of_plasmon_and_onset": "none, as they are those of the mean ε", "lowest_plasmon_eV": 18.81, "interband_onset_eV": null, "reflectance_percent": {"450 nm": 55, "550 nm": 65, "633 nm": 70, "650 nm": 70}, "permittivity_at_633_nm": {"ε1": -15, "ε2": 28}, "dip_in_reflectance": {"wavelength_nm": 460, "reflectance_percent": 55}, "interband_ε2": {"0.5 eV": 33, "0.75 eV": 52, "1 eV": 53, "1.25 eV": 47, "1.5 eV": 45, "2 eV": 25, "3 eV": 15, "5 eV": 6.1}, "plasmonic_quality_−ε1/ε2_at_633_nm": 0.55, "colour_CIELAB": {"L*": 84, "a*": 2, "b*": 8, "C*": 8}, "sunlight_absorbed_by_an_opaque_piece_percent": 36, "daylight_through_a_10_nm_film_percent": 21, "width_of_hyperbolic_range_eV": 0.0, "absorption_of_a_small_sphere_in_water_um2_per_um3": {"400 to 700 nm": 15, "700 to 1350 nm": 3.1}, "mean_interband_ε2_from_800_to_2500_nm": 48}, "ground_state": {"method": "r²SCAN", "program": "dft", "energy_above_hull_meV_per_atom": 7, "magnetic_order": "ferromagnetic"}, "notes_on_the_results": {"notes": ["The free electrons' plasma energy is 3.74 eV (3.8 across c and 3.6 along c). The mean ε₁ first rises through zero at 0.45 eV, but with an ε₂ of 44 that is too damped to count as a plasmon. The lowest zero that is sharp, or has little loss, is the plasmon at 18.81 eV.", "Up to 8 eV, the mean ε₂ of the transitions between bands has local peaks of 56 at 0.9 eV and 8.9 at 4.4 eV. It is already over 1 at 0.3 eV, the lowest energy that is looked at, so no onset is given. A clear window, in which it stays under 1 just above the plasmon, is looked for only where the plasmon lies under 5 eV.", "Between 0.5 and 5 eV, a small sphere of it in water absorbs with its most prominent peak at 4.04 eV, where its cross-section for each volume is 58 μm² per μm³ and ε is −1.7 + 6.9i for the polarisation that absorbs most. By 5 eV that cross-section has risen further, to 79. The sphere's plasmon needs ε₁ near −3.5 and a small ε₂."]}, "run_times": {"this_property": ["r²SCAN single point with independent-particle optics (8 atoms, 968 k-points, 62 empty bands, spin-polarised): 21 min on 4 vCPUs (AMD EPYC)."]}}